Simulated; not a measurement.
{"property": "core-level binding energies and their shifts (XPS)", "surface": "bare Mo(110)", "species": "SiMe3(NMe2) ((dimethylamino)trimethylsilane), after a reaction on the surface. It is split into C4H12NSi (bonded to the surface's Mo) and CH3 (bonded to the surface's Mo). Within the adsorbate 1 Si–C bond opened.", "structure_from": "r²SCAN+rVV10 in our DFT code relaxed it, after a search with a learned potential. That search was for the whole adsorbate and met this product on the way, so other products may lie lower, and the barrier to it wasn't calculated. In that functional it lies at -2.39 eV from the clean slab and the free adsorbate.", "series": ["Core levels of the products of the adsorption of trimethylsilyl compounds, Me3SiX, on bare Mo(110), changing the group X", "Core levels of the products of the adsorption of SiMe3(NMe2) on the close-packed faces of bare metals, changing the metal", "Core levels of the products of the adsorption of SiMe3(NMe2) on the metals, nitrides and oxides that meet in selective deposition, changing the surface"], "slab": "The slab was cut from the bulk crystal, with 4 atomic layers. The lowest 2 are held at the bulk's places. Here its cell has 64 Mo, Si, 5 C, 15 H and N in all, on 1.12 nm², which makes 0.89 of the added species per nm².", "definition": "A binding energy is the energy that takes one electron out of that atom's core shell, with the other electrons relaxed and the nuclei held, as in the main line of an X-ray photoelectron spectrum (XPS). It counts from the Fermi level. For a shift from a gas, the clean face's work function is added. A shift is this line less the other, so that a positive one is a higher binding energy. Its initial-state part is the change in the depth of the shell's Kohn–Sham level without a hole, and its final-state part is the rest, which is negative where the hole is better screened. Satellites, multiplets and vibrations are left out.", "method": "Plane-wave PAW DFT in VASP 6.6.1, in r²SCAN, RPBE and PBEsol, all on that one structure, with a cutoff of 450 eV, real-space projectors, Gaussian smearing of 0.15 eV, a Γ-centred 3×3 mesh, and the Coulomb kernel cut off across the vacuum. The PAW files are Mo_sv, Si_GW, C, H and N_GW. Each energy is the difference of two self-consistent total energies, with and without the hole (ΔSCF). The hole is spherical and has no spin, and the rest of the core is frozen. The runs have no spin. The electron goes to the Fermi level. Our own classical correction, for a charge and its mirror image with the calculated dipole, takes out the repulsion of the hole's periodic images. Charges are Bader's, from critic2, and count the hole's own. They're only a rough guide to a shift, since a hole makes its atom's basin swell, and the border between two atoms of one element moves easily. So a species' gain of Bader electrons overstates what the hole draws from the slab, most of all where its atom is bonded to the surface. A bond here is a distance within about 0.4 Å of the sum of two covalent radii. For H that is 0.3 Å, so a line's fragment may be named without an H that bridges to the surface.", "scale": "The calculation gives only differences, so each functional is made to match one measured line of each element, which no shift depends on: Si 2p3/2 at 107.1 eV in SiH4 gas (our estimate from the 107.3 eV that Ozaki et al., 2016 give for Si 2p, which we take for the doublet's centre); N 1s at 405.52 eV in NH3 gas (as given by Jana and Herbert, 2023); C 1s at 290.84 eV in CH4 gas (as given by Wang and Chong, 2025); Mo 3d5/2 at 227.9 eV from the Fermi level in molybdenum (as given by the X-Ray Data Booklet).", "known_errors": "Our lab check was on faces of metals, clean and with atoms or small molecules. r²SCAN missed 19 measured shifts of the substrate's own top atoms by 0.07 eV on average, or 20% of their mean size (RPBE by 0.06 eV and PBEsol by 0.06 eV), and by 0.1 at most, and had the right sign in 15 of the 15 of 0.2 eV or more. It missed 34 binding energies by 0.20 eV on average, or 0.05% (RPBE by 0.26 eV and PBEsol by 0.27 eV), and by 0.7 at most. In a change of those from one species or surface to another it missed by 0.29 eV, or 23% of the changes' mean size. That met our own marks. It had no case like this one, with such a species on this sort of substrate, so these values' errors may be larger. On the molecules by which we chose the PAW files, r²SCAN's shifts differed on average from those of all-electron PySCF, whose whole core relaxes, by 0.18 eV for Si (7%; 6 molecules; 0.11 eV in the final-state part alone), 0.04 eV for N (1%; 8 molecules; 0.02 eV in the final-state part alone), 0.05 eV for C (1%; 10 molecules; 0.03 eV in the final-state part alone) and 0.17 eV for Mo (3%; 4 molecules; 0.04 eV in the final-state part alone). In tests on Al, Cu or Ru, a line moved by 0.02 eV on average and 0.07 at most with the holes twice as far apart, at the same coverage (6 holes, in PBEsol); by 0.01 eV on average and 0.02 at most with a finer k-mesh (6 holes, in PBEsol); by 0.04 eV on average and 0.14 at most with a cutoff of 600 eV and exact projectors (6 holes, in r²SCAN). At the top of a tall species the holes' distance moved one by 0.11 eV. No thicker slab of a metal was tested. No shift of a surface species from a free molecule was checked against measurements, and such a one also has the error of the face's vacuum level. The lines are for this coverage, and include the field of the species in the other cells. In three PBEsol tests outside metals, a quarter of the coverage moved a line by 0.14 to 0.37 eV, or 14 to 27% of the species' change to the vacuum level. A line also depends on its structure: bonds 0.02 Å shorter moved one molecule's Hf 4f by 0.22 eV.", "not_calculated": "The lines of 1 further sort of atom in or beside the species.", "substrate": {"about": "Its own lines are of a hole in a supercell of 64 atoms of the bulk crystal, at the slab's calculated lattice. The scales' crystals have lattices of their own, so even a pure metal's line can differ a little from the one that sets its scale.", "binding_energy_eV": {"Mo 3d5/2": {"r²SCAN": 227.9, "RPBE": 227.9, "PBEsol": 227.9}}, "clean_face's_work_function_eV": {"r²SCAN": 4.63, "RPBE": 4.45, "PBEsol": 4.74}, "work_function_with_the_species_in_r²SCAN_eV": 3.48}, "lines": [{"line": "Si 2p3/2", "atom": "Si1", "which_is": "Si in C4H12NSi, bonded to N and 2 C, and to 2 Mo of the surface", "atoms_like_it_with_itself": 1, "bond_lengths_ang": {"N": [1.84], "C": [1.9, 1.91], "surface Mo": [2.69, 2.77]}, "height_over_the_clean_face's_outermost_heavy_atom_ang": 2.2, "binding_energy_eV": {"r²SCAN": 100.3, "RPBE": 100.31, "PBEsol": 100.35}, "shifts": [{"from": "free SiMe3(NMe2)'s Si bonded to N and 3 C", "eV": {"r²SCAN": -0.92, "RPBE": -1.03, "PBEsol": -0.77}, "initial-state_part_in_r²SCAN_eV": 1.89, "final-state_part_in_r²SCAN_eV": -2.81}], "in_r²SCAN": {"bader_charge_without_and_with_the_hole_e": [1.77, 1.09], "species'_gain_of_bader_electrons_with_the_hole": 0.93, "correction_for_the_hole's_images_already_included_eV": -0.01}}, {"line": "N 1s", "atom": "N2", "which_is": "N in C4H12NSi, bonded to 2 C and Si, and to Mo of the surface", "atoms_like_it_with_itself": 1, "bond_lengths_ang": {"C": [1.46, 1.47], "Si": [1.84], "surface Mo": [2.27]}, "height_over_the_clean_face's_outermost_heavy_atom_ang": 2.3, "binding_energy_eV": {"r²SCAN": 399.14, "RPBE": 399.15, "PBEsol": 399.27}, "shifts": [{"from": "free SiMe3(NMe2)'s N bonded to 2 C and Si", "eV": {"r²SCAN": 0.04, "RPBE": -0.1, "PBEsol": 0.13}, "initial-state_part_in_r²SCAN_eV": 2.68, "final-state_part_in_r²SCAN_eV": -2.64}], "in_r²SCAN": {"bader_charge_without_and_with_the_hole_e": [-1.48, -1.33], "species'_gain_of_bader_electrons_with_the_hole": 0.6, "correction_for_the_hole's_images_already_included_eV": -0.02}}, {"line": "C 1s", "atom": "C3", "which_is": "C in CH3, bonded to 3 H, and to 3 Mo of the surface", "atoms_like_it_with_itself": 1, "bond_lengths_ang": {"H": [1.11, 1.12, 1.13], "surface Mo": [2.28, 2.33, 2.48]}, "height_over_the_clean_face's_outermost_heavy_atom_ang": 1.7, "binding_energy_eV": {"r²SCAN": 284.25, "RPBE": 284.3, "PBEsol": 284.37}, "shifts": [{"from": "free SiMe3(NMe2)'s C bonded to 3 H and Si", "eV": {"r²SCAN": -0.79, "RPBE": -0.91, "PBEsol": -0.63}, "initial-state_part_in_r²SCAN_eV": 2.44, "final-state_part_in_r²SCAN_eV": -3.23}], "in_r²SCAN": {"bader_charge_without_and_with_the_hole_e": [-0.61, -1.29], "species'_gain_of_bader_electrons_with_the_hole": 0.65, "correction_for_the_hole's_images_already_included_eV": 0.0}}, {"line": "C 1s", "atom": "C4", "which_is": "C in C4H12NSi, bonded to 3 H and Si", "atoms_like_it_with_itself": 1, "bond_lengths_ang": {"H": [1.09, 1.09, 1.1], "Si": [1.9]}, "height_over_the_clean_face's_outermost_heavy_atom_ang": 3.7, "binding_energy_eV": {"r²SCAN": 284.21, "RPBE": 284.22, "PBEsol": 284.23}, "shifts": [{"from": "free SiMe3(NMe2)'s C bonded to 3 H and Si", "eV": {"r²SCAN": -0.83, "RPBE": -0.99, "PBEsol": -0.77}, "initial-state_part_in_r²SCAN_eV": 1.41, "final-state_part_in_r²SCAN_eV": -2.24}], "in_r²SCAN": {"bader_charge_without_and_with_the_hole_e": [-0.64, -1.35], "species'_gain_of_bader_electrons_with_the_hole": 0.67, "correction_for_the_hole's_images_already_included_eV": -0.07}}, {"line": "C 1s", "atom": "C5", "which_is": "C in C4H12NSi, bonded to 3 H and Si", "atoms_like_it_with_itself": 1, "bond_lengths_ang": {"H": [1.09, 1.09, 1.12], "Si": [1.91]}, "height_over_the_clean_face's_outermost_heavy_atom_ang": 2.8, "binding_energy_eV": {"r²SCAN": 284.01, "RPBE": 284.02, "PBEsol": 284.05}, "shifts": [{"from": "free SiMe3(NMe2)'s C bonded to 3 H and Si", "eV": {"r²SCAN": -1.03, "RPBE": -1.19, "PBEsol": -0.95}, "initial-state_part_in_r²SCAN_eV": 1.79, "final-state_part_in_r²SCAN_eV": -2.82}], "in_r²SCAN": {"bader_charge_without_and_with_the_hole_e": [-0.74, -1.39], "species'_gain_of_bader_electrons_with_the_hole": 0.64, "correction_for_the_hole's_images_already_included_eV": -0.02}}, {"line": "C 1s", "atom": "C6", "which_is": "C in C4H12NSi, bonded to 3 H and N", "atoms_like_it_with_itself": 2, "bond_lengths_ang": {"H": [1.09, 1.1, 1.1], "N": [1.47]}, "height_over_the_clean_face's_outermost_heavy_atom_ang": 3.0, "binding_energy_eV": {"r²SCAN": 285.65, "RPBE": 285.6, "PBEsol": 285.55}, "shifts": [{"from": "free SiMe3(NMe2)'s C bonded to 3 H and N", "eV": {"r²SCAN": -0.88, "RPBE": -1.04, "PBEsol": -0.85}, "initial-state_part_in_r²SCAN_eV": 1.6, "final-state_part_in_r²SCAN_eV": -2.48}], "in_r²SCAN": {"bader_charge_without_and_with_the_hole_e": [0.28, -0.81], "species'_gain_of_bader_electrons_with_the_hole": 0.54, "range_of_the_like_atoms'_initial-state_shifts_from_this_one_eV": [0.0, 0.24], "correction_for_the_hole's_images_already_included_eV": -0.02}}, {"line": "Mo 3d5/2", "atom": "Mo7", "which_is": "surface Mo bonded to H and 10 Mo, and to C of the species", "atoms_like_it_with_itself": 1, "bond_lengths_ang": {"H": [2.14], "Mo": "2.64 to 3.13", "species C": [2.33]}, "height_over_the_clean_face's_outermost_heavy_atom_ang": 0.0, "binding_energy_eV": {"r²SCAN": 227.77, "RPBE": 227.75, "PBEsol": 227.76}, "shifts": [{"from": "the substrate's own line", "eV": {"r²SCAN": -0.13, "RPBE": -0.14, "PBEsol": -0.14}, "initial-state_part_in_r²SCAN_eV": -0.01, "final-state_part_in_r²SCAN_eV": -0.12}], "in_r²SCAN": {"bader_charge_without_and_with_the_hole_e": [0.14, -0.31], "correction_for_the_hole's_images_already_included_eV": 0.0}}, {"line": "Mo 3d5/2", "atom": "Mo8", "which_is": "surface Mo bonded to 10 Mo, and to C and Si of the species", "atoms_like_it_with_itself": 1, "bond_lengths_ang": {"Mo": "2.72 to 3.21", "species C": [2.48], "species Si": [2.69]}, "height_over_the_clean_face's_outermost_heavy_atom_ang": 0.1, "binding_energy_eV": {"r²SCAN": 227.79, "RPBE": 227.78, "PBEsol": 227.78}, "shifts": [{"from": "the substrate's own line", "eV": {"r²SCAN": -0.11, "RPBE": -0.12, "PBEsol": -0.11}, "initial-state_part_in_r²SCAN_eV": 0.02, "final-state_part_in_r²SCAN_eV": -0.13}], "in_r²SCAN": {"bader_charge_without_and_with_the_hole_e": [0.17, -0.28], "correction_for_the_hole's_images_already_included_eV": 0.0}}, {"line": "Mo 3d5/2", "atom": "Mo9", "which_is": "surface Mo bonded to 10 Mo, and to Si of the species", "atoms_like_it_with_itself": 1, "bond_lengths_ang": {"Mo": "2.68 to 3.17", "species Si": [2.77]}, "height_over_the_clean_face's_outermost_heavy_atom_ang": 0.1, "binding_energy_eV": {"r²SCAN": 227.79, "RPBE": 227.78, "PBEsol": 227.79}, "shifts": [{"from": "the substrate's own line", "eV": {"r²SCAN": -0.11, "RPBE": -0.12, "PBEsol": -0.11}, "initial-state_part_in_r²SCAN_eV": 0.03, "final-state_part_in_r²SCAN_eV": -0.14}], "in_r²SCAN": {"bader_charge_without_and_with_the_hole_e": [0.12, -0.33], "correction_for_the_hole's_images_already_included_eV": 0.0}}, {"line": "Mo 3d5/2", "atom": "Mo10", "which_is": "surface Mo bonded to 10 Mo, and to N of the species", "atoms_like_it_with_itself": 1, "bond_lengths_ang": {"Mo": "2.70 to 3.21", "species N": [2.27]}, "height_over_the_clean_face's_outermost_heavy_atom_ang": 0.1, "binding_energy_eV": {"r²SCAN": 227.78, "RPBE": 227.77, "PBEsol": 227.77}, "shifts": [{"from": "the substrate's own line", "eV": {"r²SCAN": -0.12, "RPBE": -0.13, "PBEsol": -0.12}, "initial-state_part_in_r²SCAN_eV": 0.02, "final-state_part_in_r²SCAN_eV": -0.14}], "in_r²SCAN": {"bader_charge_without_and_with_the_hole_e": [0.23, -0.23], "correction_for_the_hole's_images_already_included_eV": 0.0}}], "agreement_of_the_functionals": {"shifts_whose_sign_they_agree_on": 9, "shifts_whose_sign_they_disagree_on": 1, "their_mean_span": "0.15 eV, or 29% of the shifts' mean size"}, "clean_face's_top_atoms'_binding_energies_in_r²SCAN_eV": ["Mo bonded to 10 Mo, 0.0 Å deep: 227.71", "Mo bonded to 14 Mo, 2.1 Å deep: 228.03"], "structure": {"about": "In Å, with z along the outward normal. The atoms with lines are numbered, and the rest of the species and the slab's nearest atoms follow.", "cell_ang": [[10.891, 0.0, 0.0], [-3.63, 10.268, 0.0], [0.0, 0.0, 22.0]], "atoms": ["Si1 0.00 0.00 0.00", "N2 -0.67 -1.71 0.11", "C3 1.71 2.88 -0.50", "C4 1.16 0.07 1.50", "C5 -1.42 1.15 0.58", "C6 0.18 -2.71 0.77", "Mo7 3.14 3.54 -2.22", "Mo8 1.34 1.02 -2.10", "Mo9 -1.41 1.03 -2.15", "Mo10 -0.50 -1.61 -2.15", "H 2.68 3.33 -0.14", "H 0.93 3.37 0.11", "H 1.77 1.83 -0.12", "H -0.96 2.04 1.00", "H -2.01 0.65 1.36", "H -2.19 1.53 -0.13", "H 0.65 -0.38 2.36", "H 1.40 1.10 1.76", "H 2.10 -0.46 1.33", "C -2.04 -1.89 0.60", "H 1.23 -2.56 0.51", "H -0.12 -3.72 0.43", "H 0.06 -2.67 1.86", "H -2.73 -1.18 0.12", "H -2.11 -1.71 1.69", "H -2.38 -2.91 0.40", "Mo 0.39 3.62 -2.20", "Mo -3.25 -1.55 -2.23", "Mo 2.24 2.30 -4.38", "Mo -0.48 2.28 -4.34", "Mo 4.06 4.87 -4.38", "Mo -1.41 -2.85 -4.37", "Mo 5.84 3.55 -2.23", "Mo -2.30 -0.28 -4.34", "Mo 0.43 -4.16 -2.24", "Mo 2.24 -1.54 -2.23", "Mo -4.15 1.02 -2.25", "Mo -2.32 3.60 -2.25", "Mo 0.41 -0.27 -4.37", "Mo 4.10 0.95 -2.23", "Mo 2.21 6.16 -2.24", "Mo 4.93 6.10 -2.28", "Mo 4.95 2.30 -4.37", "Mo 1.32 4.86 -4.35", "Mo 1.30 -2.83 -4.37", "Mo -3.21 2.29 -4.37", "Mo 3.12 -0.27 -4.35"]}, "run_times": ["the ground state of a slab in VASP, in PBEsol and then RPBE and then r²SCAN (86 atoms): 3,273 s on 16 vCPUs (AMD EPYC).", "a core hole of a slab in VASP, in PBEsol and then RPBE and then r²SCAN, 10 runs (86 atoms): 2,175 to 4,664 s each on 16 vCPUs (AMD EPYC, Intel Xeon)."]}